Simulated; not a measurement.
{"formula": "DyYN2", "space_group": "P4/mmm", "property": "refractive index and optical absorption", "method": {"name": "r²SCAN by independent particles, moved to HSE06's gap, without excitons, local fields, phonons or spin–orbit coupling", "program": "our DFT code", "known_error": "We have no test with 4f electrons held in the core, and in our tests on 54 other crystals with direct gaps over 1.2 eV, it missed the refractive index measured below the gap by 3% on average."}, "notes": ["The onsets share the error of HSE06's gap. In our tests on six semiconductors with 4f electrons in the core, HSE06's gap was narrower than the measured one, mostly an edge of absorption, by 0.35 eV on average and by up to 0.6.", "The remaining notes are on the crystal's structure and ground state.", "Dy is calculated as trivalent, with its 4f electrons held in the core, so their moment and levels are left out. Its PAW file is pslibrary's, regenerated with an added f projector that was set by agreement with VASP."], "caution": "Some of these results are doubtful; see the notes after them.", "values": {"refractive_index_at_long_wavelengths": 3.0, "electronic_permittivity": 8.98, "refractive_index_at_589_nm": 2.96, "refractive_index_at_589_nm_by_polarisation": {"across c": 2.96, "along c": 2.95}, "birefringence_at_long_wavelengths": 0.005, "birefringence_at_589_nm": 0.003, "abbe_number": null, "onset_of_direct_absorption_at_1_per_μm_eV": 1.3, "onset_above_band_gap_eV": 0.34, "onset_of_direct_absorption_at_10_per_μm_eV": 1.47, "direct_absorption_at_589_nm_per_μm": 20, "efficiency_of_an_ideal_solar_cell_0.5_μm_thick_by_direct_absorption_percent": 23.6}, "structure": {"cell": {"a": 3.459, "c": 4.892}, "sites": [["Dy", "1a", 0, 0, 0], ["Y", "1d", 0.5, 0.5, 0.5], ["N", "1b", 0, 0, 0.5], ["N", "1c", 0.5, 0.5, 0]], "relaxed_in": "r²SCAN", "starting_structure": "a calculated one from the Open Quantum Materials Database"}, "ground_state": {"method": "r²SCAN", "program": "our DFT code", "energy_above_hull_meV_per_atom": 1, "magnetic_order_without_4f_moments": "none"}, "notes_on_the_results": {"notes": ["Every transition is moved up by 0.50 eV, which makes the least direct gap 0.97 eV, as in HSE06. That is also its band gap.", "The transition across r²SCAN's least direct gap, at Γ, is weak: its Kane energy 2|p|²/m is 0.05 eV, as a mean over polarisations (0.08 across c and 0.00 along c). That is summed over the 3 transitions within about 0.03 eV of the lowest. The first transition at that point whose mean Kane energy is 1 eV or more lies 0.39 eV higher.", "Direct absorption that is under 1 per μm, but can still matter in a thick piece, begins at the least direct gap of 0.97 eV.", "The polarisations' onsets lie close together: their spread, from where one reaches 1 per μm to where all do, is 0.02 eV.", "Up to 8 eV, the mean ε₂, smoothed by 0.1 eV, has a peak of 5.7 at 1.8 eV.", "Light of 589 nm lies above the direct gap, so the index there is the real part of a complex one, which we haven't tested and which can change fast with the wavelength. The mean index doesn't rise from 656 nm to 486, where it is 3.11 and 2.76, so it has no Abbe number.", "Sunlight (AM1.5G) offers 50.1 mA/cm² above the band gap of 0.97 eV, of which a film 500 nm thick on a mirror, with no reflection at its front, absorbs 38.2. With only the radiative loss of a perfect absorber with that gap, a film's efficiency would be 23.6%. That is as uncertain as the absorption near the edge.", "The shift exceeds the gap that it corrects, so the strength of the absorption near the edge is uncertain. The 4f electrons of Dy are held in the core, so every transition from or to them is missing, and the real crystal can absorb light below these onsets.", "The remaining notes are on the crystal's structure and ground state.", "In r²SCAN, a gap as narrow as this crystal's is often half the real one, or less."]}, "run_times": {"this_property": ["Our DFT code, HSE06 single point (4 atoms, 256 k-points): 15 s on 16 vCPUs (Intel Xeon).", "Our DFT code, r²SCAN single point with independent-particle optics (4 atoms, 490 k-points, 245-point k-mesh for the optics, 40 bands, k·p interpolation between the k-points): 23 s on 4 vCPUs (Intel Xeon).", "Our DFT code, r²SCAN single point with independent-particle optics (4 atoms, 490 k-points, 1 k-point for the optics, 16 empty bands): 8 s on 4 vCPUs (Intel Xeon).", "Together these used 6.1 vCPU-minutes."]}}